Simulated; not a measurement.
{"formula": "MnH2P4O12", "space_group": "P2_1/c", "property": "refractive index and optical absorption", "method": {"name": "r²SCAN+U by independent particles, moved to HSE06's gap, without excitons, local fields, phonons or spin–orbit coupling", "program": "dft", "known_error": "We have no test on magnets, and in our tests on 54 other crystals with direct gaps over 1.2 eV, it missed the refractive index measured below the gap by 3% on average."}, "notes": ["In a magnet one shift for all transitions is crude, and those within an ion's own shell, which colour many such crystals, are missing.", "The onsets share the error of HSE06's gap. We have no test on such salts of divalent manganese, and in our tests on ten ionic halides without moments, to which it gave 4 to 6 eV, HSE06 was 1.1 to 2.6 eV narrower than the measured band gap.", "The remaining notes are on the crystal's structure and ground state.", "In our tests on oxides of divalent Mn or Ni, the gap in r²SCAN with a U was mostly too narrow, by up to 1.8 eV.", "r²SCAN+U can choose the wrong magnetic order, or give one to a crystal that really has none."], "structure": {"cell": {"a": 5.475, "b": 9.264, "c": 8.826, "beta": 92.34}, "sites": [["Mn", "2a", 0, 0, 0], ["H", "4e", 0.1693, 0.0418, 0.3314], ["P", "4e", 0.2832, 0.7178, 0.7941], ["P", "4e", 0.3762, 0.2216, 0.4467], ["O", "4e", 0.1321, 0.6827, 0.3809], ["O", "4e", 0.1582, 0.1233, 0.4079], ["O", "4e", 0.1728, 0.5863, 0.7204], ["O", "4e", 0.3195, 0.1239, 0.9594], ["O", "4e", 0.4223, 0.6875, 0.1724], ["O", "4e", 0.5067, 0.6557, 0.9008]], "relaxed_in": "r²SCAN+U (U = 1.7 eV on Mn)", "starting_structure": "a guess, made by putting other elements into another crystal's structure, and relaxing or resizing it with learned potentials"}, "values": {"refractive_index_at_long_wavelengths": 1.58, "electronic_permittivity": 2.49, "refractive_index_at_589_nm": 1.59, "refractive_index_at_589_nm_by_polarisation": {"at 32° from a": 1.57, "at 30° from c": 1.58, "along b": 1.62}, "birefringence_at_long_wavelengths": 0.047, "birefringence_at_589_nm": 0.048, "abbe_number": 78, "onset_of_direct_absorption_at_1_per_μm_eV": 6.78, "onset_above_band_gap_eV": 0.99, "onset_of_direct_absorption_at_10_per_μm_eV": 8.7, "direct_absorption_at_589_nm_per_μm": 0, "efficiency_of_an_ideal_solar_cell_0.5_μm_thick_by_direct_absorption_percent": 0.0}, "ground_state": {"method": "r²SCAN+U", "program": "dft", "energy_above_hull_meV_per_atom": 0, "magnetic_order": "antiferromagnetic"}, "notes_on_the_results": {"notes": ["Every transition is moved up by 1.09 eV, which makes the least direct gap 5.85 eV, as in HSE06. The band gap in HSE06 is 5.79 eV, and without phonons nothing is absorbed between the two.", "The transition across r²SCAN+U's least direct gap, at Γ, is forbidden or nearly so: its Kane energy 2|p|²/m is under 0.01 eV. The first transition at that point whose mean Kane energy is 1 eV or more lies 2.85 eV higher.", "Direct absorption that is under 1 per μm, but can still matter in a thick piece, begins at the least direct gap of 5.85 eV.", "Some polarisation reaches 1 per μm at 6.75 eV, and at 6.89 eV all of them do, a spread of 0.14 eV. The first polarisation lies at 35° from c and the last at 20° from a, 73° apart.", "Up to 13 eV, the mean ε₂, smoothed by 0.1 eV, has a peak of 3.1 at 11.4 eV."]}, "run_times": {"this_property": ["HSE06 single point with band energies (38 atoms, 12 k-points, bands at 6 k-points, spin-polarised): 98 s on 16 vCPUs (Intel Xeon).", "r²SCAN+U single point with independent-particle optics (38 atoms, 90 k-points, 45-point k-mesh for the optics, 221 bands, k·p interpolation between the k-points, spin-polarised): 2.5 min on 16 vCPUs (Intel Xeon).", "r²SCAN+U single point with independent-particle optics (38 atoms, 90 k-points, 1 k-point for the optics, 77 empty bands, spin-polarised): 5.7 min on 16 vCPUs (Intel Xeon).", "Together these used 2.6 vCPU-hours."]}}